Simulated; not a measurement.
{"formula": "Sc3SbN2", "space_group": "P6_3/mmc", "property": "relaxed structure and formation energy", "method": {"name": "r²SCAN", "program": "dft", "known_error": "On compounds other than oxides and halides in our tests, it missed measured formation enthalpies by 0.06 eV per atom and volumes by 1.6% on average. Its competing phases and elements may have used any of our builds. Put on one zero, their energies agreed within 0.13 meV per atom in nine of ten, but about one magnetic run in fifty ended in another state."}, "notes": ["A learned potential took the relaxation's first steps, and DFT finished it. No distortion of lower symmetry was looked for, except any that an order of spins or orbitals brings, so the crystal may be unstable against one.", "The values with spin–orbit coupling rest on a further run, with no atom moved. All the others leave it out.", "The hull is built from a list of measured and predicted phases of these elements, in the same method. Most of those were relaxed by a learned potential and then loosely by DFT, which in a few left the potential's cell as it was.", "In our tests the cohesive energies of 22 transition metals missed by 0.4 eV per atom on average, and a compound carries its elements' errors in proportion.", "The states at the Fermi level are averaged over about 0.1 eV.", "A label such as Sc1 counts that element's sites, in the structure's order.", "The formation energy is relative to hcp Sc (ferromagnetic in r²SCAN, unlike the real metal; the moments lower that metal by about 40 meV per Sc atom), rhombohedral Sb and N₂ molecules.", "Our list of phases has no other structure of this formula, so none was compared."], "structure": {"cell": {"a": 3.294, "c": 19.064}, "sites": [["Sc", "2a", 0, 0, 0], ["Sc", "4f", "1/3", "2/3", 0.1277], ["Sb", "2b", 0, 0, 0.25], ["N", "4f", "1/3", "2/3", 0.5696]], "relaxed_in": "r²SCAN", "before_relaxation": {"source": "a calculated one from the Open Quantum Materials Database", "space_group": "P6_3/mmc", "cell": {"a": 3.286, "c": 19.168}, "sites": [["Sc", "2a", 0, 0, 0], ["Sc", "4f", "1/3", "2/3", 0.1272], ["Sb", "2b", 0, 0, 0.25], ["N", "4f", "1/3", "2/3", 0.5695]]}}, "values": {"formation_energy_eV_per_atom": -1.67, "energy_above_hull_meV_per_atom": 156, "cohesive_energy_eV_per_atom": 5.7, "band_gap_eV": 0.0, "states_at_fermi_level_per_eV_per_atom": 0.4, "unenhanced_sommerfeld_coefficient_mJ_per_K2_per_mol_of_atoms": 0.94, "density_g_per_cm3": 5.28, "volume_Å3_per_atom": 14.93, "magnetic_order": "none", "formation_energy_with_spin_orbit_eV_per_atom": -1.67, "band_gap_with_spin_orbit_eV": 0.0, "states_at_fermi_level_with_spin_orbit_per_eV_per_atom": 0.4, "dimensions_of_bonding": 3, "is_polar": false, "nearest_neighbours_Å": {"Sc–N": 2.2, "Sc–Sb": 3.01}, "neighbours": {"Sc1": "6 N at 2.32 Å and 12 Sc (6 at 3.09 and 6 at 3.29 Å) [ScN₆ octahedron]", "Sc2": "3 N at 2.20 Å, 3 Sb at 3.01 Å and 9 Sc (3 at 3.09 and 6 at 3.29 Å)", "Sb": "6 Sc at 3.01 Å and 6 Sb at 3.29 Å [anticuboctahedron]", "N": "6 Sc (3 at 2.20 and 3 at 2.32 Å) [NSc₆ octahedron, angles 86 to 97°]"}, "lowest_mixture_of_other_formulas": [{"formula": "ScN", "space_group": "Fm-3m", "share_of_atoms": 0.667, "formation_energy_eV_per_atom": -2.18, "structure_is_from": "the Materials Project"}, {"formula": "ScSb", "space_group": "Fm-3m", "share_of_atoms": 0.333, "formation_energy_eV_per_atom": -1.121, "structure_is_from": "the Materials Project"}], "energy_above_that_mixture_meV_per_atom": 156}, "notes_on_the_results": {"notes": ["Through its 6 N, Sc1 shares edges with 12 Sc, and corners with 6 Sc (Sc–N–Sc 175°). Through its 3 N, Sc2 shares edges with 3 Sc, and corners with 9 Sc (Sc–N–Sc 97 to 175°). That count leaves out Sb.", "No lower state came from starting with parallel spins."]}, "run_times": {"relaxation_and_ground_state": ["The learned potential PET-MAD, first guess at the structure, which DFT may not use (12 atoms): 13 s on 4 vCPUs (AMD EPYC).", "r²SCAN single point, 5 runs (12 atoms): from 7 s (242 k-points, light settings) to 15 s (675 k-points) on 4 vCPUs (AMD EPYC), summing to 62 s.", "r²SCAN relaxation (12 atoms, 242 k-points, 6 steps): 13 s on 16 vCPUs (AMD EPYC).", "r²SCAN single point with band energies (12 atoms, 288 k-points, bands at 138 k-points): 8 s on 16 vCPUs (AMD EPYC).", "r²SCAN single point with density of states (12 atoms, 162 k-points, 1,296-point k-mesh for the density of states): 15 s on 4 vCPUs (AMD EPYC).", "r²SCAN+SOC single point with density of states (12 atoms, 162 k-points, 1,296-point k-mesh for the density of states): 23 s on 16 vCPUs (AMD EPYC).", "Together these used 18 vCPU-minutes."]}}